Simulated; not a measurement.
{"formula": "Mg3ZnO4", "space_group": "Cmmm", "property": "infrared spectrum", "method": {"name": "r²SCAN, from the harmonic vibrations at Γ and the Born charges", "program": "dft", "known_error": "In our tests of r²SCAN on 200 measured infrared and Raman lines of 41 crystals, half of the frequencies were within 1.6% and nine in ten within 7%, soft ones worst, but no intensity was compared with a measurement."}, "notes": ["By symmetry, the optical modes are 2Ag + 2B1g + B2g + B3g, seen in Raman spectra alone; 4B1u + 5B2u + 5B3u, seen in infrared spectra alone; and Au, seen in neither.", "The lines are at their harmonic, transverse frequencies. Stability away from Γ wasn't calculated. Intensities are areas, averaged over directions and for a mole of the formula as it's written. A relative one has the largest as 100, and is null where symmetry forbids the line. Brackets give the direction of the field that is absorbed. Only the main shares of the kinetic energy are given. A line with no motion named may still stretch bonds.", "The remaining notes are on the crystal's structure and ground state.", "The gap in r²SCAN is typically 20 to 30% too narrow, by our tests."], "caution": "Some of these results are doubtful; see the notes after them.", "values": {"infrared_active_lines": 14, "strongest_line_cm-1": 376, "its_intensity_km_per_mol": 1526, "total_intensity_km_per_mol": 4878, "highest_polar_longitudinal_frequency_cm-1": 686, "lines": [{"frequency_cm-1": 157, "symmetry": "B1u (∥ c)", "relative_intensity": 5, "raman_active": false, "kinetic_energy": "Zn 67%, Mg 21%"}, {"frequency_cm-1": 191, "symmetry": "B2u (∥ b)", "relative_intensity": 6, "raman_active": false, "kinetic_energy": "Zn 57%, Mg 30%"}, {"frequency_cm-1": 202, "symmetry": "B3u (∥ a)", "relative_intensity": 5, "raman_active": false, "kinetic_energy": "Zn 55%, Mg 32%"}, {"frequency_cm-1": 265, "symmetry": "B3u (∥ a)", "relative_intensity": 0, "raman_active": false, "kinetic_energy": "Mg 90%"}, {"frequency_cm-1": 268, "symmetry": "Au", "relative_intensity": null, "raman_active": false, "kinetic_energy": "Mg 100%"}, {"frequency_cm-1": 283, "symmetry": "B1u (∥ c)", "relative_intensity": 1, "raman_active": false, "kinetic_energy": "Mg 84%, O 16%"}, {"frequency_cm-1": 325, "symmetry": "B2g", "relative_intensity": null, "raman_active": true, "kinetic_energy": "O 100%", "motion": "stretches Zn–O and Mg–O"}, {"frequency_cm-1": 325, "symmetry": "Ag", "relative_intensity": null, "raman_active": true, "kinetic_energy": "O 100%", "motion": "stretches Zn–O and Mg–O"}, {"frequency_cm-1": 350, "symmetry": "B3g", "relative_intensity": null, "raman_active": true, "kinetic_energy": "O 100%", "motion": "stretches Mg–O"}, {"frequency_cm-1": 351, "symmetry": "B1g", "relative_intensity": null, "raman_active": true, "kinetic_energy": "O 100%", "motion": "stretches Mg–O"}, {"frequency_cm-1": 362, "symmetry": "B2u (∥ b)", "relative_intensity": 44, "raman_active": false, "kinetic_energy": "Mg 65%, O 30%", "motion": "stretches Mg–O"}, {"frequency_cm-1": 368, "symmetry": "B3u (∥ a)", "relative_intensity": 93, "raman_active": false, "kinetic_energy": "O 59%, Mg 39%", "motion": "stretches Mg–O"}, {"frequency_cm-1": 376, "symmetry": "B1u (∥ c)", "relative_intensity": 100, "raman_active": false, "kinetic_energy": "O 56%, Mg 44%", "motion": "stretches Mg–O"}, {"frequency_cm-1": 393, "symmetry": "B2u (∥ b)", "relative_intensity": 54, "raman_active": false, "kinetic_energy": "Mg 72%, O 26%", "motion": "stretches Mg–O"}, {"frequency_cm-1": 431, "symmetry": "B3u (∥ a)", "relative_intensity": 2, "raman_active": false, "kinetic_energy": "O 87%", "motion": "stretches Mg–O"}, {"frequency_cm-1": 434, "symmetry": "B1u (∥ c)", "relative_intensity": 0, "raman_active": false, "kinetic_energy": "O 84%, Mg 16%", "motion": "stretches Mg–O"}, {"frequency_cm-1": 481, "symmetry": "B3u (∥ a)", "relative_intensity": 6, "raman_active": false, "kinetic_energy": "Mg 90%"}, {"frequency_cm-1": 515, "symmetry": "B2u (∥ b)", "relative_intensity": 2, "raman_active": false, "kinetic_energy": "Mg 80%, O 18%", "motion": "stretches Mg–O"}, {"frequency_cm-1": 541, "symmetry": "B2u (∥ b)", "relative_intensity": 0, "raman_active": false, "kinetic_energy": "O 82%, Mg 18%"}, {"frequency_cm-1": 560, "symmetry": "B1g", "relative_intensity": null, "raman_active": true, "kinetic_energy": "O 100%", "motion": "stretches Mg–O"}, {"frequency_cm-1": 578, "symmetry": "Ag", "relative_intensity": null, "raman_active": true, "kinetic_energy": "O 100%", "motion": "stretches Zn–O and Mg–O"}]}, "structure": {"cell": {"a": 5.965, "b": 8.44, "c": 2.987}, "sites": [["Mg", "2a", 0, 0, 0], ["Mg", "4f", 0.25, 0.25, 0.5], ["Zn", "2b", 0.5, 0, 0], ["O", "4h", 0.2452, 0, 0.5], ["O", "4i", 0, 0.2473, 0]], "relaxed_in": "r²SCAN", "starting_structure": "a calculated one from the Alexandria database"}, "ground_state": {"method": "r²SCAN", "program": "dft", "energy_above_hull_meV_per_atom": 24, "magnetic_order": "none"}, "notes_on_the_results": {"notes": ["The second strongest line, at 368 cm⁻¹, is 93% as strong as the strongest, so a small error could make them change places.", "The Born charges, as means over directions and each element's atoms, are 2.03 for Mg, 2.20 for Zn and −2.08 for O."]}, "run_times": {"this_property": ["r²SCAN DFPT Γ-point phonons, permittivity and Born charges with their ground state (8 atoms, 120 k-points, further k-points of its own for the field's response): 10 s on 16 vCPUs (AMD EPYC)."]}}